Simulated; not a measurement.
{"formula": "Ag3CrF7", "space_group": "Cm", "property": "electric field gradients and quadrupole couplings", "method": {"name": "r²SCAN+U (U = 1 eV on Cr)", "program": "dft", "known_error": "In our tests on 74 crystals, none a known magnet or with a U, 83 quadrupole couplings lay typically 10% from the measured ones, but small ones can be far off, and in four salts with nearly degenerate d orbitals Fe's Mössbauer splittings were mostly 1.6 to 3 times too large."}, "notes": ["The gradients are for atoms at rest. Vzz is the tensor's principal value of largest size. A coupling is the size of eQVzz/h, for the isotope's tabulated quadrupole moment Q (Stone, IAEA, INDC(NDS)-0833, 2021). A site's number counts its element's sites in the structure's order.", "The gradients are those of the magnetic state, whose order, uneven filling of the orbitals or slight distortion can give a site a gradient or an asymmetry that the structure's symmetry forbids. Where it makes a site's atoms differ, the largest is given. An NQR line leaves out the hyperfine field of that order, which would split it.", "The remaining notes are on the crystal's structure and ground state.", "r²SCAN+U can choose the wrong magnetic order, or give one to a crystal that really has none."], "caution": "Some of these results are doubtful; see the notes after them.", "structure": {"cell": {"a": 7.999, "b": 7.411, "c": 5.927, "beta": 122.21}, "sites": [["Ag", "2a", 0, 0, 0], ["Ag", "4b", 0.0055, 0.2529, 0.5635], ["Cr", "2a", 0.5021, 0, 0.0587], ["F", "2a", 0.3536, 0, 0.2243], ["F", "2a", 0.6246, 0, 0.851], ["F", "2a", 0.993, 0, 0.3921], ["F", "4b", 0.1607, 0.3139, 0.2939], ["F", "4b", 0.343, 0.1926, 0.8268]], "relaxed_in": "r²SCAN+U (U = 1 eV on Cr)", "starting_structure": "a calculated one from the Alexandria database"}, "values": {"sites": {"Ag1": {"Vzz_1e21_V_per_m2": -2.79, "asymmetry": 0.88}, "Ag2": {"Vzz_1e21_V_per_m2": 5.65, "asymmetry": 0.83}, "Cr": {"Vzz_1e21_V_per_m2": 2.08, "asymmetry": 0.06, "Vzz_axis": "at 80° to its shortest bond (to F)", "isotope": "53Cr", "quadrupole_coupling_size_MHz": 7.55, "highest_NQR_line_MHz": 3.78}, "F1": {"Vzz_1e21_V_per_m2": 6.44, "asymmetry": 0.5}, "F2": {"Vzz_1e21_V_per_m2": 5.16, "asymmetry": 0.43}, "F3": {"Vzz_1e21_V_per_m2": 14.4, "asymmetry": 0.7}, "F4": {"Vzz_1e21_V_per_m2": 8.06, "asymmetry": 0.31}, "F5": {"Vzz_1e21_V_per_m2": 7.02, "asymmetry": 0.85}}}, "ground_state": {"method": "r²SCAN+U", "program": "dft", "energy_above_hull_meV_per_atom": 29, "magnetic_order": "ferrimagnetic"}, "notes_on_the_results": {"notes": ["By Löwdin's projections, Cr's d orbitals hold 4.04 electrons, and dxy + dx²−y² − (dxz + dyz)/2 − dz² is +0.03, with z along the axis of Vzz. These counts move charge from anions to cations, so they compare only between sites with like neighbours, and to about 0.03 electron. A positive imbalance makes Vzz more positive, but uneven p orbitals, which aren't counted, often outweigh it.", "At Ag1, Ag2, F1, F2, F3, F4 and F5, a coarser mesh of k-points may change the gradient by up to a quarter, or by 0.04 × 10²¹ V/m² where it is small.", "Where the asymmetry is near 1, Vzz's sign and axis say little.", "The remaining notes are on the crystal's structure and ground state.", "Another structure of this formula, one built by analogy with a form of Ag₂NiCrF₇, in space group Cmmm, lies 29 meV per atom below the crystal.", "The electrons with a U may settle in several states, and this is the lowest that a search found in this cell.", "The ground state's Fermi level lies about 0.2 eV below a gap of about 1.9 eV, with 1 hole between them for every 11 atoms.", "The crystal comes out as a metal with its U, which suits insulators: a U favours moments, and an order of charges or orbitals that would open a gap can be missed."]}, "run_times": {"this_property": ["r²SCAN+U single point with electric field gradients, 2 runs (11 atoms, spin-polarised): 61 s (567 k-points) and 2.1 min (1,296 k-points) on 16 vCPUs (AMD EPYC).", "r²SCAN+U single point (11 atoms, 640 k-points, spin-polarised): 85 s on 16 vCPUs (AMD EPYC).", "Together these used 72 vCPU-minutes."]}}